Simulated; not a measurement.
{"fragment": "C", "formula": "C", "face": "TaSi₂(10-12)", "about": "Part of a network of reactions for the thermal atomic layer deposition of TaSi2 on itself. The slab was cut from the crystal at rev-vdW-DF2's lattice (a = 4.800, c = 6.586 Å), and is 7.6 Å thick, with its lowest 52% of atoms held and Si outermost. In rev-vdW-DF2 it had the lowest surface energy of 24 endings of 6 low-index faces that aren't polar, each in its smallest cell, at chemical potentials midway between those of the film's equilibria with its two neighbouring solids. In rev-vdW-DF2's tests of this slab with Cl, CO and an adatom, a finer k-mesh than the energies' moved an energy of adsorption by up to 0.009 eV (0.6%), a wider cell (where the site was the same) by 0.01 eV (0.7%), and more held layers by 0.06 eV (3.8%), where the percentages are of those energies' mean size.", "method": "Plane-wave PAW DFT. rev-vdW-DF2 made the structures and vibrations, from starts that learned potentials proposed, and r²SCAN+rVV10, optB88-vdW and RPBE are single points on those structures. optB88-vdW is close kin to rev-vdW-DF2, so their agreement shows little, and RPBE has no dispersion, so it binds large fragments too weakly. A star marks what is adsorbed. Each fragment is alone in its cell on a clean face, where a film that grows is crowded and rough. Energies are electronic, with no zero-point energy unless they say so. The slab is Ta27Si60, with its lowest 45 atoms held, in a cell of 1.53 nm² by 20 Å, with a dipole correction. Its k-mesh is 2×2 shifted for structures and 3×3 shifted for energies, which are extrapolated from a Gaussian smearing of 0.2 eV. Each energy had a search for lower electronic states. rev-vdW-DF2's also tested for a magnet, and the other methods have spin only where it found one. Free molecules and solids were relaxed in rev-vdW-DF2 too, in cells and meshes of their own, and each method has one cutoff for them and the slab. Atoms count as bonded within 1.22 times the sum of their covalent radii plus 0.1 Å, and hollows of different stacking aren't told apart. Wavenumbers are with the slab held still, so by the reduced mass the stretch of a bond to one of its atoms is too low, by up to about half where that atom is much the lighter.", "search": "The learned potential PET-MAD relaxed 32 starts, which were made by docking it at random sites. Another learned potential relaxed 48 more starts. DFT relaxed 2 of the proposed structures.", "known_errors": ["Against 9 binding energies of H, O and small molecules on Ru, Rh and Ir, derived from measurements, the mean absolute error was 0.33 eV (29% of the mean size) in rev-vdW-DF2, 0.49 (43%) in r²SCAN+rVV10, 0.33 (29%) in optB88-vdW and 0.29 (25%) in RPBE. In rev-vdW-DF2, all of them were too strong. RPBE's error is mostly that of NH₃ and two alkanes, which it binds too weakly or not at all. In rev-vdW-DF2, 7 differences between them of over 0.2 eV (0.61 on average) were 25% off, and 100% had the right sign. So rev-vdW-DF2 missed our pass mark (0.2 eV and 25%, with differences under 50% off and 85% right in sign). Trends between faces are barely tested. No measured case had a halogen, a precursor or a large ligand, or was on Mo or a compound.", "A random 75 early fragments were searched again, about three times as hard and from another seed. In rev-vdW-DF2 that found a state over 0.1 eV lower (3% of a mean formation energy) in 6 of them, by at most 0.8 eV. The larger ones among them had had about 50 to 65 starts on PET-MAD, where later ones have 112."], "formation_energy_eV": {"reaction": "CH4(g) → C* + 2 H2(g)", "rev-vdW-DF2": 1.87, "r²SCAN+rVV10": 2.09, "optB88-vdW": 1.81, "RPBE": 2.26, "range": "0.45 eV, 22% of their mean size (0.28 eV without RPBE)", "signs": "agree"}, "in_rev-vdW-DF2": {"bonded": "C to 1 Si and 2 Ta", "bonds_to_the_slab_Å": {"C1–Si(s)": [1.83], "C1–Ta(s)": [2.02, 2.13]}, "bader_charge_e": -1.65, "work_function_eV": {"clean": 4.94, "with_it": 4.94}, "d_band_centre_of_the_bonded_atoms_when_clean_eV": 0.58, "largest_move_of_a_slab_atom_Å": 0.83, "wavenumbers_cm-1": "360 468 752", "poses_and_their_eV_above_it_on_the_structures_mesh": [["C to 1 Si and 2 Ta", 0.0], ["C to 3 Si and 1 Ta", 0.15]], "structure_Å": "C1 0.00 0.00 -0.21; Ta(s) -1.18 1.19 -1.53; Ta(s) 1.79 0.09 -1.16; Si(s) -1.35 -1.23 -0.09"}, "notes_on_the_results": {"doubts": ["It moves an atom of the slab by 0.83 Å, so it doesn't simply lie on the face as that was cut."]}, "run_times": ["a search for a fragment's poses with the learned potential PET-MAD (88 atoms): 60 s on 16 vCPUs (AMD EPYC).", "relaxations with a learned potential, and not DFT (88 atoms): 7 s on one shared H100.", "rev-vdW-DF2 relaxation of a slab, 3 runs (87 to 88 atoms): 36 to 127 s each on 16 vCPUs (AMD EPYC).", "rev-vdW-DF2 single point on a slab, with a search for lower electronic states, 3 runs (87 to 88 atoms): 28 to 739 s each on 16 vCPUs (AMD EPYC, Intel Xeon).", "r²SCAN+rVV10 single point on a slab, with a search for lower electronic states, 2 runs (87 to 88 atoms): 122 to 180 s each on 16 vCPUs (AMD EPYC).", "optB88-vdW single point on a slab, with a search for lower electronic states, 2 runs (87 to 88 atoms): 47 to 92 s each on 16 vCPUs (AMD EPYC).", "RPBE single point on a slab, with a search for lower electronic states, 2 runs (87 to 88 atoms): 30 to 40 s each on 16 vCPUs (AMD EPYC).", "rev-vdW-DF2 force constants of an adsorbate by finite differences in the DFT code (88 atoms): 193 s on 16 vCPUs (Intel Xeon)."]}